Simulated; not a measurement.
{"formula": "Ba4ZrO6", "space_group": "R-3c", "property": "quasiparticle band gap", "method": {"name": "G₀W₀ from r²SCAN, without phonons or spin–orbit coupling, but for the values that name the coupling", "program": "dft", "known_error": "In our tests on 47 oxides of early transition metals, G₀W₀ from r²SCAN was nearly always too wide: by 0.3 eV on average against ten band gaps, and by 1.2 against 37 edges of absorption. With Ti, V or Cr that is probably partly because our basis is incomplete."}, "notes": ["For the gap with spin–orbit coupling, each band edge is moved as the coupling moves it in r²SCAN.", "Excitons absorb light below this gap: by some tens of meV in a covalent semiconductor, by up to several tenths of an eV in an oxide, and by 1 to 4 eV where molecular ions or separate groups, such as NO₂⁻ or VO₄³⁻, hold them.", "The DFT code gives the quasiparticle levels, and our own scripts extrapolate them in plane waves and k-points and interpolate them onto a denser mesh of k-points."], "caution": "Some of these results are doubtful; see the notes after them.", "values": {"band_gap_eV": 4.99, "gap_type": "direct, or nearly so", "valence_top_at": "Γ", "conduction_bottom_at": "Γ", "least_direct_gap_eV": 4.99, "numerical_error_eV": 0.1, "quasiparticle_weight_at_valence_top": 0.76, "quasiparticle_weight_at_conduction_bottom": 0.83, "gap_between_the_same_states_in_r²SCAN_eV": 3.59, "gap_between_the_same_states_with_bare_exchange_eV": 12.4, "band_gap_with_spin_orbit_eV": 4.99, "least_direct_gap_with_spin_orbit_eV": 4.99}, "structure": {"cell": {"a": 10.412, "c": 12.926}, "sites": [["Ba", "6a", 0, 0, 0.25], ["Ba", "18e", 0.3611, 0, 0.25], ["Zr", "6b", 0, 0, 0], ["O", "36f", 0.0234, 0.1772, 0.4036]], "relaxed_in": "r²SCAN", "starting_structure": "a calculated one from the Materials Project"}, "ground_state": {"method": "r²SCAN", "program": "dft", "energy_above_hull_meV_per_atom": 53, "band_gap_eV": 3.59, "magnetic_order": "none"}, "notes_on_the_results": {"notes": ["Other k-points, in another valley or along a flat band, lie so near an edge in energy that whether the gap is direct is too close to tell.", "On 16 k-points, with the screening and the empty bands cut off at 100 eV, G₀W₀'s gap is an unconverged 4.41 eV. Extrapolating the mesh, from 8 and 16 points, changes that by +0.01 eV. Extrapolating the basis, by runs with harder PAW files and cutoffs of up to 260 eV on a coarser mesh, and by a remainder that is fitted to higher cutoffs in small cells, changes it by +0.58 eV. The numerical error is about ±0.10 eV, mostly from the basis.", "Spin–orbit coupling changes r²SCAN's gap by under 0.02 eV."]}, "run_times": {"this_property": ["G₀W₀@r²SCAN quasiparticle energies with their ground state, 2 runs (22 atoms, 1,007 bands, 100 eV screening cutoff): 4.0 min (4 k-points) and 4.9 min (2×2×2 k-mesh) on 4 vCPUs.", "G₀W₀@r²SCAN quasiparticle energies with their ground state, 3 runs (22 atoms): from 75 s (4 k-points, 1,076 bands, 105 eV screening cutoff) to 5.0 min (16 k-points, 1,007 bands, 100 eV screening cutoff) on 16 vCPUs (AMD EPYC), summing to 10 min.", "G₀W₀@r²SCAN quasiparticle energies with their ground state (22 atoms, 4 k-points, 3,939 bands, 260 eV screening cutoff): 15 min on 60 vCPUs (Intel Xeon).", "r²SCAN+SOC single point with band energies (22 atoms, 3×3×3 k-mesh, with a search for the band edges): 8.7 min on 16 vCPUs (AMD EPYC).", "Together these used 20 vCPU-hours."]}}